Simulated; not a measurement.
{"formula": "Cu3AsSe2S2", "space_group": "C2", "property": "lattice thermal conductivity", "of": {"temperature_K": 600}, "method": {"name": "the phonons' Boltzmann equation with three-phonon, four-phonon and isotope scattering but none by electrons, and wave-like tunnelling between branches, on forces from r²SCAN", "program": "The DFT code, phono3py 4.13 and FourPhonon 1.3, with our own scripts for the force constants", "known_error": "In our tests near 300 K, some in PBEsol, crystals that were too anharmonic for this method or had imaginary modes came out at 0.3 to 4 times the measured value."}, "notes": ["Se and S are ordered here on sites with like surroundings, over which a real sample may mix them at random. The conductivity is the ordered model's. Scattering by disorder is left out, so the disordered alloy's may be several times lower, above all where it mixes unlike masses.", "In r²SCAN the crystal has no gap, or one of under 0.1 eV. Heat that electrons carry, which is most of a good metal's, is left out, and so is their scattering of phonons. In our test, InAs, InSb and black phosphorus, whose calculated gaps are under 0.1 eV, came within 13% of their measured conductivities. Cu, TiC and θ-TaN came within 15% of the lattice's part in published calculations that have that scattering, but W was 4 times as high. Al was about 2 to 3.5 times as high as published even without it. TiN, HfN, TaC and NbC, which were checked for their high values, were 4 to 9 times as high as published lattice parts.", "An element's sites are numbered in the order in which the structure lists them.", "The supercells' electrons are smeared by 0.2 eV, which weakens any anomaly that comes from the Fermi surface.", "Wavevectors q are in the reciprocal axes of the conventional cell.", "The remaining notes are on the crystal's structure and ground state.", "r²SCAN puts Cu's and Ag's filled d levels too high, so such a compound's gap is typically 0.6 to 1.1 eV too narrow, and can close."], "caution": "Some of these results are doubtful; see the notes after them.", "structure": {"cell": {"a": 12.012, "b": 5.402, "c": 5.421, "beta": 116.32}, "sites": [["Cu", "2a", 0, 0, 0], ["Cu", "4c", 0.2502, 0.4807, 0.2779], ["As", "2b", 0, 0.4658, 0.5], ["Se", "4c", 0.1302, 0.7299, 0.8806], ["S", "4c", 0.1252, 0.2283, 0.3742]], "relaxed_in": "r²SCAN", "starting_structure": "a calculated one from the Open Quantum Materials Database"}, "values": {"conductivity_W_per_m_K": null}, "ground_state": {"method": "r²SCAN", "program": "dft", "energy_above_hull_meV_per_atom": 24, "magnetic_order": "none"}, "notes_on_the_results": {"notes": ["The conductivity isn't settled, since in displacements as large as thermal motion's at 600 K the cubic forces are 35.9% of the harmonic ones, and we trust force constants of the lattice at rest only up to 30%. The fitted force constants give no imaginary phonon.", "Its phonons' widths are on average 8.4% of their frequencies, where we trust this perturbation theory only up to 8%. Without four-phonon scattering, whose calculated rates are unsure once they are so high, the mean width would be 5.0%. The solution itself came to 1.70 W/(m K), as a mean over directions. That and the figures below may be far off, and count as no values. In our tests, crystals that were too anharmonic mostly came out at 0.4 to 0.9 times their measured conductivities, but CuI at 4 times. The force constants were fitted to the forces in 178 randomly displaced supercells, without the long-range forces of Born charges, which need a gap.", "By direction, the solution came to 1.67 W/(m K) along a, 1.71 along b and 1.78 along c, and its principal values are 1.62, 1.71 and 1.78. The lowest lies 7° from the normal to b and c.", "The heat capacity is 2.07 MJ/(m³ K). In displacements as large as classical thermal motion's, the cubic forces are 36% of the harmonic ones. The strongest bonds set that figure, which says little of a loosely held atom. Over all the modes, most of which carry little heat, the phonons' widths are on average 8.4% of their frequencies, and would be 5.0% without four-phonon scattering. Four-phonon collisions make 20% of the scattering of those that carry the heat.", "Half of the heat is carried by phonons below 31 cm⁻¹, and nine tenths below 73, in a spectrum that reaches 309 and whose widest gap runs from 234 to 264. Half is carried by free paths of over 41 nm, in modes that hold 0.30% of the heat capacity. Half is carried by phonons that are faster than 2.4 km/s, and half by those that live longer than 13 ps. These medians follow whichever modes still carry the heat, so more scattering can raise them.", "By frequency, 21% of the heat is carried below 20 cm⁻¹, and from there, in steps of 10 cm⁻¹, the shares are 26, 18, 11, 11, 3, 2, 3 and 2%, with 4% above 100. By branch, counted from the lowest at each wavevector, the first 6 carry 35, 25, 29, 1, 1 and 2%, and the other 18 together 7%.", "These are the 8 modes with the largest shares of the heat on this mesh of 1,430 wavevectors, each with its number of equivalent wavevectors, its frequency, speed and lifetime, and their joint share: branch 3 at q = (0, 1/13, 0), ×2, 21 cm⁻¹, 4.4 km/s, 62 ps, 4.2%; branch 3 at q = (1/5, 0, 0), ×2, 27 cm⁻¹, 4.3 km/s, 46 ps, 4.0%; branch 3 at q = (0, 0, 1/11), ×2, 29 cm⁻¹, 4.6 km/s, 33 ps, 3.4%; branch 3 at q = (1/5, 0, −1/11), ×2, 31 cm⁻¹, 4.6 km/s, 24 ps, 2.4%; branch 3 at q = (1/5, 1/13, 0), ×4, 37 cm⁻¹, 4.5 km/s, 13 ps, 2.0%; branch 1 at q = (1/5, 0, −1/11), ×2, 13 cm⁻¹, 2.4 km/s, 70 ps, 2.0%; branch 2 at q = (1/5, 1/13, −1/11), ×4, 19 cm⁻¹, 2.5 km/s, 38 ps, 1.9%; branch 3 at q = (0, 1/13, 1/11), ×4, 38 cm⁻¹, 4.7 km/s, 11 ps, 1.9%. The modes nearest Γ also stand for the longer waves that the mesh misses, so their shares, and those of the lowest frequencies, depend on the mesh. The four-phonon rates are sampled at random, so the lifetime and share of a mode that is scattered mostly that way can be far off.", "It would be 24% higher without four-phonon scattering, the same with one isotope of each element, and the same by relaxation times, which treat every collision as resisting the flow. Tunnelling between modes gives 10% of it, or 0.18 W/(m K), which is left out of the shares of the heat above. Our own correction for the longest sound waves, which phono3py's mesh samples poorly, gives 16% of the conductivity. In grains of 100 nm, whose walls scatter every phonon, it is 1.16 W/(m K), or 68% as much. That includes 0.18 W/(m K) of tunnelling, which was calculated again with the walls' scattering added to the modes' widths. Of the heat in those grains, tunnelling aside, half is carried below 40 cm⁻¹ and nine tenths below 87, and the lowest three branches carry 83%. With tunnelling, the conductivity within such a grain is 1.13 W/(m K) along a, 1.18 along b and 1.23 along c. Tunnelling isn't calculated again for the mean values without four-phonon scattering and with one isotope of each element, but is held at 0.18 W/(m K).", "By the fitted force constants, the lowest optical mode at Γ is 69 cm⁻¹, with 65% of its kinetic energy on Cu (36% on Cu2 and 29% on Cu1) and 27% on Se; and the lowest mode of the waves that double the cell, at the zone-boundary point q = (1, 0, 0), is 52 cm⁻¹, with 61% of its kinetic energy on Cu (59% on Cu2), 29% on Se and 10% on S. A mode can be low because its atoms are heavy, so these shares needn't show which atom is held most loosely.", "At 600 K its phonons are strongly damped. Heat then also shifts their frequencies, which is left out, and can change the value by a third or more.", "A separate calculation of its harmonic spectrum, by frozen waves, found no imaginary mode at its own wavevectors."]}, "run_times": {"this_property": ["Drawing of randomly displaced supercells: 1 s on 4 vCPUs (AMD EPYC).", "r²SCAN single point, 182 runs: from 10 s (24 atoms, 32 k-points) to 74 s (40 atoms, 72 k-points) on 16 vCPUs, summing to 75 min.", "phono3py and FourPhonon, phonon Boltzmann transport with three-phonon scattering and randomly sampled four-phonon processes, after a fit of force constants to given forces (8 atoms, 1,430 three-phonon q-points): 5.7 min on 16 vCPUs (Intel Xeon).", "Together these used 22 vCPU-hours."]}}